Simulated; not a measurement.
{"formula": "HfPt", "space_group": "Cmcm", "property": "relaxed structure and ground state", "method": {"name": "r²SCAN", "program": "VASP 6.6.1", "in_general": "The crystal is relaxed with density functional theory in VASP, a plane-wave PAW code, using r²SCAN, a meta-GGA functional, with spin. DFT starts from a learned potential's guess (PET-MAD or PET-OMat) where that lies near the starting structure, and from the starting structure too where the guess goes far. A few collinear magnetic orders are tried wherever a moment survives, and the relaxation keeps the starting symmetry unless such an order lowers it. All this is at 0 K, for perfectly ordered crystals, without zero-point energy, spin–orbit coupling, a Hubbard U or long-range dispersion forces. VASP gives the energies, forces and stresses, and our own optimiser moves the atoms and the cell, with the stress corrected for the finite cutoff.", "caveats": ["In tests, the formation energies of hafnium's oxides and nitrides differed by up to 0.07 eV per atom between programs that used the same functional."]}, "values": {"volume_Å3_per_atom": 18.56, "density_g_per_cm3": 16.71, "formation_energy_eV_per_atom": -1.241, "cohesive_energy_eV_per_atom": 7.28, "band_gap_eV": 0.0, "magnetic_order": "none"}, "structure": {"cell": {"a": 3.377, "b": 10.305, "c": 4.267}, "sites": [["Hf", "4c", 0, 0.1421, 0.25], ["Pt", "4c", 0, 0.4072, 0.25]], "relaxed_in": "r²SCAN", "starting_structure": "a calculated one from the Materials Project", "before_relaxation": {"space_group": "Cmcm", "cell": {"a": 3.37, "b": 10.32, "c": 4.263}, "sites": [["Hf", "4c", 0, 0.1423, 0.25], ["Pt", "4c", 0, 0.4069, 0.25]]}}, "notes_on_the_results": {"notes": ["Relaxed HfPt: space group Cmcm, 4 atoms in the primitive cell, 18.56 Å³ per atom, 16.71 g/cm³", "Neighbours: Hf has 7 Pt (1 at 2.73, 4 at 2.77 and 2 at 2.95 Å) and 6 Hf (2 at 3.38 and 4 at 3.51 Å). Pt has 7 Hf (1 at 2.73, 4 at 2.77 and 2 at 2.95 Å) and 2 Pt at 2.87 Å.", "Formation energy: −1.241 eV per atom, from hcp Hf (space group P6_3/mmc) and fcc Pt (space group Fm-3m).", "Cohesive energy: 7.28 eV per atom, from free atoms. The elements' own are Hf 6.43, Pt 5.65. These all leave out spin–orbit coupling, which usually lowers a free atom's energy more than a bound one's, and so would probably lower the crystal's cohesive energy.", "Magnetism: no moments. No lower state came from starting with parallel spins.", "Band gap (r²SCAN): none, so it is a metal. The density of states at the Fermi level, averaged over about 0.1 eV, is 0.40 per eV per atom."]}, "run_times": {"this_calculation": ["VASP, r²SCAN single point, 3 runs (4 atoms, light settings): from 40 s (72 k-points, spin-polarised) to 2.0 min (320 k-points, spin-polarised) on 4 vCPUs, summing to 3.5 min.", "The learned potential PET-OMat, finite-difference Hessian to precondition DFT's relaxation, 2 runs (4 atoms): 12 to 13 s each on 4 vCPUs (AMD EPYC).", "VASP, r²SCAN relaxation (4 atoms, 240 k-points, 2 steps): 1.7 min on 4 vCPUs (AMD EPYC).", "VASP, r²SCAN relaxation (4 atoms, 1,536 k-points, 2 steps): 3.0 min on 16 vCPUs (Intel Xeon).", "VASP, r²SCAN single point with band energies (4 atoms, 576 k-points, bands at 261 k-points): 92 s on 16 vCPUs (AMD EPYC).", "Together these used 94 vCPU-minutes."]}}